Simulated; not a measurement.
{"formula": "Na6HgF12", "space_group": "R-3", "property": "orbital make-up of the electronic states", "method": {"name": "r²SCAN, with Löwdin's projections of the states", "program": "our DFT code", "known_error": "In our tests on 61 crystals, our DFT code and VASP agreed within 0.05 eV on a centre and 1 point on a share nine times in ten, but another choice of orbitals often changes a share by 10 to 60% of itself, and typically moves a centre by 0.1 eV, or by 0.3 for an early metal's d and 0.7 for a metal's p."}, "notes": ["Our DFT code projects the states on free atoms' orbitals, made orthogonal by Löwdin's method, and our own script averages over energy, so counts and shares are approximate.", "A shell's centre is the mean energy of the middle 80% of its filled states, over all its element's atoms, and its marks are the means around their 10% and 90% points. Its count includes its share of the bonds, so a formally empty shell has one too.", "What a shell has below the lowest energy that is counted, as in the 2s bands of N, O and F, is left out, so its count can be short.", "Energies are from the Fermi level, and states are counted down to −12 eV, or −17 for Hg 5d. A shell may have gaps between its marks, so its centre is a mean and needn't be a level. Weight in a distant band can pull a mark far out, and the centre too.", "Densities of states are of both spins, and are converged to about 5%, except beside narrow peaks and in dips. Those at the Fermi level are averaged over about 0.1 eV, so beside a steep edge they take in its tail.", "The rest of the states lies in shells that aren't named, such as most elements' outer s, or in no orbital, as between the atoms. Most metals' empty p shells aren't projected on, so their neighbours' counts and shares take in part of that weight.", "These states are calculated without spin–orbit coupling, which would split Hg 5d.", "The remaining notes are on the crystal's structure and ground state.", "Without a U, r²SCAN can turn an insulating oxide or halide with moments into a metal.", "r²SCAN can give a metal moments that are too large, or that the real one lacks, and can choose the wrong order."], "caution": "The crystal's structure or ground state is in some doubt; see the notes after the results.", "structure": {"cell": {"a": 9.899, "c": 9.313}, "sites": [["Na", "18f", 0.0596, 0.2599, 0.6445], ["Hg", "3a", 0, 0, 0], ["F", "18f", 0.0523, 0.2023, 0.8889], ["F", "18f", 0.0583, 0.2383, 0.3959]], "relaxed_in": "r²SCAN", "starting_structure": "a calculated one from the Alexandria database"}, "values": {"filled_shells": {"Hg 5d": {"electrons_per_atom": 9.3, "centre_eV": -6.49, "lower_mark_eV": -7.7, "upper_mark_eV": -2.6}, "F 2p": {"electrons_per_atom": 5.6, "centre_eV": -2.31, "lower_mark_eV": -4.2, "upper_mark_eV": -1.3}}, "states_at_the_fermi_level_per_eV_per_atom": 0.5, "mean_states_per_eV_per_atom_in_ranges_from_the_fermi_level": {"−1.5 to 0 eV": 0.43, "−0.3 to 0 eV": 0.17, "0 to 0.3 eV": 0.55, "0 to 1.5 eV": 0.14}, "shares_at_the_fermi_level_percent": {"F 2p": 94, "Hg 5d": 4, "the rest": 2}, "states_at_the_fermi_level_per_eV_per_atom_of_its_element": {"Hg 5d": 0.37, "F 2p": 0.74}}, "ground_state": {"method": "r²SCAN", "program": "our DFT code", "energy_above_hull_meV_per_atom": 51, "magnetic_order": "ferromagnetic"}, "notes_on_the_results": {"notes": ["Within 1.5 eV of the Fermi level the density of states, per eV and atom and averaged over about 0.1 eV, is highest (1.95) at the lower end of that range. Within 1.5 eV of the Fermi level it is lowest (0.000) at the upper end of that range.", "The remaining notes are on the crystal's structure and ground state.", "The Hg ions lie on a symmetry axis and, by a rough count from the net moment, may have their d level partly filled. Uniform strains that split it led to no clearly lower state, but no run started from a Jahn–Teller distortion that alternates from ion to ion. So r²SCAN could have missed a gap that needs such a distortion, or an order of the orbitals or charges.", "The ground state's Fermi level lies about 0.2 eV above a gap of about 0.7 eV, with 1 electron between them for every 19 atoms."]}, "run_times": {"this_property": ["Our DFT code, r²SCAN single point with density of states (19 atoms, 6×6×6 k-mesh, 11×11×11 k-mesh for the density of states, spin-polarised): 1.9 min on 16 vCPUs (Intel Xeon)."]}}